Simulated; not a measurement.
{"formula": "K2NaScBr6", "space_group": "P2_1/c", "property": "band gap", "method": {"name": "HSE06, without phonons or spin–orbit coupling, but for the values that name the coupling", "program": "dft"}, "notes": ["The change that spin–orbit coupling makes to the gap is from HSE06 made self-consistent with it."], "structure": {"cell": {"a": 7.322, "b": 7.793, "c": 12.869, "beta": 124.26}, "sites": [["K", "4e", 0.2215, 0.0816, 0.7508], ["Na", "2a", 0, 0, 0], ["Sc", "2d", 0.5, 0, 0.5], ["Br", "4e", 0.1544, 0.1822, 0.4527], ["Br", "4e", 0.2759, 0.7094, 0.4532], ["Br", "4e", 0.3578, 0.0179, 0.2607]], "relaxed_in": "r²SCAN+rVV10", "starting_structure": "a calculated one from the Open Quantum Materials Database"}, "values": {"band_gap_eV": 4.78, "gap_type": "direct", "valence_top_at": "Γ", "conduction_bottom_at": "Γ", "least_direct_gap_eV": 4.78, "band_gap_with_spin_orbit_eV": 4.61, "least_direct_gap_with_spin_orbit_eV": 4.61}, "ground_state": {"method": "r²SCAN+rVV10", "program": "dft", "energy_above_hull_meV_per_atom": 0, "band_gap_eV": 3.78, "magnetic_order": "none"}, "notes_on_the_results": {"notes": ["The remaining notes are on the crystal's structure and ground state.", "An estimate puts this formula's other structure higher. It rests on a stored DFT result in the DFT code's r²SCAN, shifted by a fit to the scale of the DFT code's r²SCAN+rVV10. Only the shift depends on a structure that a learned potential relaxed."], "on_the_method": {"known_error": "In our tests on ten ionic halides to which it gave 4 to 6 eV, HSE06 was 1.1 to 2.6 eV narrower than the measured band gap."}}, "run_times": {"this_property": ["HSE06 single point with band energies (20 atoms, 8 k-points, bands at 5 k-points): 35 s on 16 vCPUs (Intel Xeon).", "r²SCAN+SOC single point with band energies (20 atoms, 12 k-points, with a search for the band edges over many further k-points): 19 s on 16 vCPUs (Intel Xeon).", "HSE06+SOC single point (20 atoms, 8 k-points): 65 s on 16 vCPUs (Intel Xeon).", "r²SCAN single point (20 atoms, 24 k-points): 17 s on 4 vCPUs (Intel Xeon).", "r²SCAN single point (20 atoms, 72 k-points): 9 s on 16 vCPUs (AMD EPYC).", "r²SCAN single point with band energies, 2 runs (20 atoms, 24 k-points): 5 s (bands at 20 k-points) and 14 s (bands at 54 k-points) on 16 vCPUs.", "Together these used 40 vCPU-minutes."]}}